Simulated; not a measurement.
{"formula": "LaSb2P", "space_group": "Pm", "property": "relaxed structure and formation energy", "method": {"name": "r²SCAN+rVV10", "program": "dft"}, "notes": ["A learned potential took the relaxation's first steps, and DFT finished it. No distortion of lower symmetry was looked for, except any that an order of spins or orbitals brings, so the crystal may be unstable against one.", "The values with spin–orbit coupling rest on a further run, with no atom moved. All the others leave it out.", "The hull is built from a list of measured and predicted phases of these elements, in the same method. Most of those were relaxed by a learned potential and then loosely by DFT, which in a few left the potential's cell as it was.", "A label such as Sb1 counts that element's sites, in the structure's order.", "Our list of phases has no other structure of this formula, so none was compared."], "caution": "Some of these results are doubtful; see the notes after them.", "structure": {"cell": {"a": 4.311, "b": 4.329, "c": 6.275, "beta": 109.99}, "sites": [["La", "1a", 0, 0, 0], ["Sb", "1a", 0.2962, 0, 0.5638], ["Sb", "1b", 0.8275, 0.5, 0.5101], ["P", "1b", 0.5514, 0.5, 0.0885]], "relaxed_in": "r²SCAN+rVV10", "before_relaxation": {"source": "a calculated one from the Alexandria database", "space_group": "Pm", "cell": {"a": 4.336, "b": 4.362, "c": 6.302, "beta": 109.91}, "sites": [["La", "1a", 0, 0, 0], ["Sb", "1a", 0.2943, 0, 0.5639], ["Sb", "1b", 0.8219, 0.5, 0.5028], ["P", "1b", 0.5469, 0.5, 0.0773]]}}, "values": {"formation_energy_eV_per_atom": -0.848, "energy_above_hull_meV_per_atom": 61, "cohesive_energy_eV_per_atom": 4.19, "band_gap_eV": 0.0, "states_at_fermi_level_per_eV_per_atom": 0.012, "unenhanced_sommerfeld_coefficient_mJ_per_K2_per_mol_of_atoms": 0.03, "density_g_per_cm3": 6.24, "volume_Å3_per_atom": 27.51, "magnetic_order": "none", "formation_energy_with_spin_orbit_eV_per_atom": -0.848, "band_gap_with_spin_orbit_eV": 0.0, "states_at_fermi_level_with_spin_orbit_per_eV_per_atom": 0.012, "dimensions_of_bonding": 3, "is_polar": true, "nearest_neighbours_Å": {"Sb–P": 2.5, "Sb–Sb": 2.9, "La–P": 3.08}, "neighbours": {"La": "4 P (2 at 3.08 and 2 at 3.12 Å) and 5 Sb at 3.32 to 3.62 Å [2 more Sb at 4.14 Å]", "Sb1": "4 Sb (2 at 2.90 and 2 at 3.25 Å, the nearest two 96° apart) and 3 La (1 at 3.32, 1 at 3.33 and 1 at 3.39 Å)", "Sb2": "1 P at 2.50 Å, 4 Sb (2 at 2.90 and 2 at 3.25 Å) and 2 La at 3.62 Å", "P": "1 Sb at 2.50 Å and 4 La (2 at 3.08 and 2 at 3.12 Å) [PSbLa₄ square pyramid]"}, "lowest_mixture_of_other_formulas": [{"formula": "LaP", "space_group": "Fm-3m", "share_of_atoms": 0.5, "formation_energy_eV_per_atom": -1.819, "structure_is_from": "the Materials Project"}, {"formula": "Sb", "share_of_atoms": 0.5}], "energy_above_that_mixture_meV_per_atom": 61}, "notes_on_the_results": {"notes": ["The states at the Fermi level are averaged over about 0.1 eV. The mesh of k-points doesn't resolve so few, so they and the Sommerfeld coefficient are only rough.", "Through its 4 P, La shares edges with 4 La, and corners with 4 La (La–P–La 161°). That count leaves out Sb.", "The formation energy is relative to double hcp La, rhombohedral Sb and black P (measured enthalpies usually start from red P or else from white P, which lies higher).", "No moments survive from a start with parallel spins.", "Any gap is under 0.05 eV, as the valence and conduction bands touch or nearly do.", "With spin–orbit coupling it has no gap, as the valence and conduction bands overlap by at least 0.03 eV. Without it there is none, as they overlap by at least 0.02 eV. The two overlaps come from different k-points, so a change in them needn't all be the coupling's.", "Its bands, in r²SCAN+rVV10, touch or overlap only slightly, and that functional can close a real gap."], "on_the_method": {"known_error": "On compounds with a large volume per atom in our tests, it missed measured formation enthalpies by 0.06 eV per atom and volumes by 1.7% on average. Its competing phases and elements may have used any of our builds. Put on one zero, their energies agreed within 0.13 meV per atom in nine of ten, but about one magnetic run in fifty ended in another state."}}, "run_times": {"relaxation_and_ground_state": ["The learned potential PET-MAD, first guess at the structure, which DFT may not use (4 atoms): 13 s on 4 vCPUs (Intel Xeon).", "r²SCAN+rVV10 single point, 4 runs (4 atoms): from 10 s (270 k-points, light settings) to 15 s (270 k-points, spin-polarised, light settings) on 4 vCPUs (AMD EPYC), summing to 47 s.", "r²SCAN+rVV10 relaxation (4 atoms, 180 k-points, 9 steps): 21 s on 4 vCPUs (AMD EPYC).", "r²SCAN+rVV10 relaxation (4 atoms, 1,936 k-points, 7 steps): 41 s on 16 vCPUs (AMD EPYC).", "r²SCAN+rVV10 single point with band energies, 2 runs (4 atoms, 192 k-points): 7 s (bands at 306 k-points) and 21 s (bands at 1,920 k-points) on 16 vCPUs (AMD EPYC).", "r²SCAN+rVV10 single point with band energies, 2 runs (4 atoms, 192 k-points): 7 s (bands at 10 k-points) and 9 s (bands at 46 k-points) on 4 vCPUs.", "r²SCAN+rVV10 single point with density of states (4 atoms, 1,300 k-points): 20 s on 16 vCPUs (AMD EPYC).", "r²SCAN+rVV10+SOC single point with density of states (4 atoms, 1,300 k-points): 2.1 min on 16 vCPUs (AMD EPYC).", "r²SCAN+rVV10+SOC single point with band energies (4 atoms, 1,300 k-points, bands at 14 k-points): 38 s on 16 vCPUs (AMD EPYC).", "Together these used 75 vCPU-minutes."]}}